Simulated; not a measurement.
{"formula": "VSe2", "space_group": "C2/m", "property": "one free layer's structure and bands, and the energy to peel it off the crystal", "method": {"name": "r²SCAN+rVV10", "program": "dft", "known_error": "Layers with moments or a Hubbard U are all but untested against measurement, and in our tests of r²SCAN+rVV10 on others its exfoliation energies lay within the wide scatter of measurements for three crystals and 35% under the one measurement for a fourth, and of gapless layers only graphene has been compared, whose work function it put 0.3 eV too low."}, "notes": ["The layer's values leave out spin–orbit coupling.", "The free layer keeps the order of spins that it has within the crystal, and no other was tried.", "r²SCAN can give a metal moments that the real one lacks, so the layer's may be false, and so may the bands that it has with them.", "The shortest contact between the crystal's layers is Se–Se.", "The layer was relaxed with about 14 Å of vacuum between its images, keeping its symmetry, and wasn't tested for distortions or unstable vibrations. Its cell is converged to about 0.3% by its stress, with any steps made between relaxations in fixed cells.", "The space group and the ground state are the bulk crystal's, as are the sizes of the errors in the later notes, though their warnings about the method hold for the layer too.", "The remaining notes are on the crystal's structure and ground state.", "Without a U, r²SCAN+rVV10 can turn an insulating sulfide or selenide with moments into a metal, as r²SCAN did GaV₄S₈ in our tests, though most such metals had no gap in HSE06 either.", "r²SCAN+rVV10 can give a metal moments that are too large, or that the real one lacks, and can choose the wrong order."], "caution": "Some of these results are doubtful; see the notes after them.", "values": {"exfoliation_energy_meV_per_Å2": 21.3, "exfoliation_energy_meV_per_atom": 71, "exfoliation_energy_from_a_better_stacking_meV_per_Å2": 23.1, "layer_band_gap_eV": 0.0, "layer_states_at_fermi_level_per_eV_per_atom": 0.43, "layer_work_function_eV": 5.41, "layer_magnetic_order": "ferromagnetic", "layer_net_moment_μB_per_formula_unit": 1.09, "layer_thickness_between_outermost_nuclei_Å": 3.08, "layer_strain_when_freed_percent": {"least": -0.2, "greatest": 0.3}, "layer_spacing_in_the_crystal_Å": 6.3, "shortest_contact_between_layers_Å": 3.76}, "structure": {"free_layer": {"layer_group_in_its_standard_setting": "c2/m11", "cell": {"a": 3.377, "b": 3.377, "gamma": 118.63}, "columns": ["element", "x", "y", "height_Å", "moment_within_its_sphere_μB"], "atoms": [["V", 0.0, 0.0, 0.0, 1.25], ["Se", 0.6665, 0.3335, -1.538, -0.13], ["Se", 0.3335, 0.6665, 1.538, -0.13]], "relaxed_in": "r²SCAN+rVV10"}, "bulk_crystal": {"cell": {"a": 5.821, "b": 3.438, "c": 6.597, "beta": 107.16}, "sites": [["V", "2a", 0, 0, 0], ["Se", "4i", 0.2517, 0, 0.7556]], "relaxed_in": "r²SCAN+rVV10", "starting_structure": "a calculated one from the Open Quantum Materials Database"}}, "ground_state": {"method": "r²SCAN+rVV10", "program": "dft", "energy_above_hull_meV_per_atom": 16, "magnetic_order": "ferromagnetic", "kind_of_order_is_decided_in_this_method": false}, "notes_on_the_results": {"notes": ["By an estimate from runs of rigid layers, the crystal would gain 1.8 meV/Å² by sliding its layers to another stacking.", "The remaining notes are on the crystal's structure and ground state.", "Another structure of this formula, one built by analogy with a form of TaSe₂, in space group R3m, lies 11 meV per atom below the crystal.", "Another structure of this formula, one from the Materials Project in space group P-3m1, lies 6 meV per atom below the crystal.", "The magnetic order is undecided, since the lowest states are too close to rank with confidence."]}, "run_times": {"this_property": ["r²SCAN+rVV10 single point, 6 runs (3 atoms, 2,816 k-points, spin-polarised): 15 to 28 s each on 16 vCPUs (AMD EPYC), summing to 2.1 min.", "r²SCAN+rVV10 single point, 2 runs (3 atoms, 256 k-points, spin-polarised, cell with vacuum): 21 to 23 s each on 4 vCPUs (AMD EPYC).", "r²SCAN+rVV10 relaxation in a fixed cell, 5 runs (3 atoms, 256 k-points, spin-polarised, cell with vacuum): from 8 s to 12 s (both of those: 2 steps) on 16 vCPUs (AMD EPYC), summing to 54 s.", "r²SCAN+rVV10 single point with band energies (3 atoms, 256 k-points, bands at 341 k-points, spin-polarised, cell with vacuum): 10 s on 16 vCPUs (AMD EPYC).", "Together these used 53 vCPU-minutes."]}}